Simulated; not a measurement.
{"formula": "YSe3", "space_group": "C2", "property": "spin–orbit splittings at the band edges", "method": {"name": "r²SCAN with spin–orbit coupling", "program": "dft", "known_error": "In our tests on 11 semiconductors with no atom heavier than tellurium, r²SCAN's split-off energies were typically 5% under the measured ones (in Carrier and Wei, arXiv:cond-mat/0403409), while its gaps are usually too narrow, and its spin splittings have had only one test against measurement (Sakano et al., arXiv:1205.3005)."}, "notes": ["The bands, and so the gap, were made self-consistent with spin–orbit coupling, with no atom moved.", "Coordinates of k are in the reciprocal axes of the conventional cell."], "caution": "The crystal's structure or ground state is in some doubt; see the notes after the results.", "structure": {"cell": {"a": 18.651, "b": 5.58, "c": 4.197, "beta": 91.63}, "sites": [["Y", "4c", 0.1814, 0, 0.2819], ["Se", "4c", 0.061, 0.7503, 0.6204], ["Se", "4c", 0.0818, 0.1471, 0.7702], ["Se", "4c", 0.213, 0.5016, 0.2161]], "relaxed_in": "r²SCAN+rVV10", "starting_structure": "a calculated one from the Alexandria database"}, "values": {"r²SCAN_gap_without_the_coupling_eV": 0.98, "r²SCAN_gap_with_the_coupling_eV": 0.95, "valence_top_at": "near k = (0.17, 0.33, −0.23)", "conduction_bottom_at": "zone-boundary point k = (0, 0, 0.5)", "valence_spin_splitting_meV": 64, "conduction_spin_splitting_meV": 0, "conduction_spin_splitting_coefficient_α_eV_Å": 0.08}, "ground_state": {"method": "r²SCAN+rVV10", "program": "dft", "energy_above_hull_meV_per_atom": 67, "magnetic_order": "none"}, "notes_on_the_results": {"notes": ["Without the coupling, neither edge is a threefold level that lies clear of the other bands, so no split-off energy is given.", "Spins at the valence edge: the band's two branches lie 64 meV apart. The edge is a valley away from the k-points at which time reversal makes them meet, so it has no linear coefficient. Of such points the band comes nearest to the edge at the zone-boundary point k = (0.5, 0.5, −0.5), 178 meV lower, near which its branches part by 2αk, with α of 0.16 eV Å roughly along [0 1 0], 0.07 roughly along [0 0 1], and next to nothing at right angles to both.", "Spins at the conduction edge: the band's two branches lie within 1 meV of each other. Near the zone-boundary point k = (0, 0, 0.5) they part by 2αk, with a linear coefficient α of 0.08 eV Å along [1 0 1] and next to nothing across it. The spins keep mostly to one axis, roughly along [1 0 3]. Their component along it makes up 95% of their squared length, with each direction of k weighted by its splitting squared. Rashba's pattern makes up 31% of the spins' squared length, with the same weights.", "The remaining notes are on the crystal's structure and ground state.", "Another structure of this formula, one built by analogy with a form of YTe₃, in space group Cmcm, lies 50 meV per atom below the crystal.", "At its size, the gap in r²SCAN+rVV10 is typically 20 to 40% too narrow, by our tests, and can be under half the real one."]}, "run_times": {"this_property": ["r²SCAN single point, 2 runs (8 atoms): 7 s (40 k-points) and 18 s (192 k-points) on 4 vCPUs (AMD EPYC).", "r²SCAN single point with band energies (8 atoms, 120 k-points, bands at 178 k-points): 15 s on 16 vCPUs (AMD EPYC).", "r²SCAN single point with band energies, 2 runs (8 atoms, 120 k-points): 18 s (bands at 25 k-points) and 21 s (bands at 40 k-points) on 4 vCPUs (AMD EPYC).", "r²SCAN+SOC single point with band energies (8 atoms, 75 k-points, with a search for the band edges over many further k-points): 35 s on 16 vCPUs (AMD EPYC).", "Together these used 18 vCPU-minutes."]}}